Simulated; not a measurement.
{"formula": "BaNiScS3", "space_group": "Cmcm", "property": "relaxed structure and formation energy", "method": {"name": "r²SCAN", "program": "dft", "known_error": "On magnetic metals in our tests, it missed measured formation enthalpies by 0.08 eV per atom and volumes by 2% on average. Its competing phases and elements may have used any of our builds. Put on one zero, their energies agreed within 0.13 meV per atom in nine of ten, but about one magnetic run in fifty ended in another state."}, "notes": ["A learned potential took the relaxation's first steps, and DFT finished it. No distortion of lower symmetry was looked for, except any that an order of spins or orbitals brings, so the crystal may be unstable against one.", "The hull is built from a list of measured and predicted phases of these elements, in the same method. Most of those were relaxed by a learned potential and then loosely by DFT, which in a few left the potential's cell as it was.", "In our tests the cohesive energies of 22 transition metals missed by 0.4 eV per atom on average, and a compound carries its elements' errors in proportion.", "The states at the Fermi level are averaged over about 0.1 eV.", "A label such as S1 counts that element's sites, in the structure's order.", "Our list of phases has no other structure of this formula, so none was compared.", "Without a U, r²SCAN can turn an insulating sulfide or selenide with moments into a metal, as r²SCAN did GaV₄S₈ in our tests, though most such metals had no gap in HSE06 either.", "r²SCAN can give a metal moments that are too large, or that the real one lacks, and can choose the wrong order."], "caution": "Some of these results are doubtful; see the notes after them.", "values": {"formation_energy_eV_per_atom": -1.832, "energy_above_hull_meV_per_atom": 25, "cohesive_energy_eV_per_atom": 5.1, "band_gap_eV": 0.0, "states_at_fermi_level_per_eV_per_atom": 0.22, "unenhanced_sommerfeld_coefficient_mJ_per_K2_per_mol_of_atoms": 0.53, "density_g_per_cm3": 4.42, "volume_Å3_per_atom": 21.11, "magnetic_order": "antiferromagnetic", "kind_of_order_is_decided_in_this_method": false, "net_moment_μB_per_formula_unit": 0.0, "dimensions_of_bonding": 3, "is_polar": false, "nearest_neighbours_Å": {"Ni–S": 2.28, "Sc–S": 2.57, "Ba–S": 3.12}, "neighbours": {"Ba": "8 S (2 at 3.12, 4 at 3.22 and 2 at 3.39 Å)", "Ni": "4 S at 2.28 Å and 4 Sc at 3.14 Å [NiS₄ tetrahedron, angles 108 to 116°]", "Sc": "6 S (2 at 2.57 and 4 at 2.63 Å) and 4 Ni at 3.14 Å [ScS₆ octahedron, angles 85 to 95°]", "S1": "2 Ni at 2.28 Å (116° apart), 2 Sc at 2.57 Å and 2 Ba at 3.12 Å", "S2": "1 Ni at 2.28 Å, 2 Sc at 2.63 Å and 3 Ba (2 at 3.22 and 1 at 3.39 Å)"}, "shortest_distances_of_other_pairs_Å": {"Ba–Ni": 3.62, "Ba–Ba": 3.87, "Ni–Ni": 3.87, "Sc–Sc": 3.87}, "lowest_mixture_of_other_formulas": [{"formula": "Ba3Sc2S6", "space_group": "R-3c", "share_of_atoms": 0.458, "formation_energy_eV_per_atom": -2.383, "structure_is_from": "our own calculations"}, {"formula": "BaSc2S4", "space_group": "Pnma", "share_of_atoms": 0.292, "formation_energy_eV_per_atom": -2.314, "structure_is_by_analogy": true}, {"formula": "Ni3S2", "space_group": "R32", "share_of_atoms": 0.208, "formation_energy_eV_per_atom": -0.432, "structure_is_from": "the Materials Project"}, {"formula": "Ni", "share_of_atoms": 0.042}], "energy_above_that_mixture_meV_per_atom": 25}, "structure": {"cell": {"a": 3.87, "b": 13.431, "c": 9.748}, "sites": [["Ba", "4c", 0, 0.2571, 0.25], ["Ni", "4c", 0, 0.5297, 0.25], ["Sc", "4a", 0, 0, 0], ["S", "4c", 0, 0.9392, 0.25], ["S", "8f", 0, 0.3739, 0.5579]], "relaxed_in": "r²SCAN", "before_relaxation": {"source": "a calculated one from the Alexandria database", "space_group": "Cmcm", "cell": {"a": 3.856, "b": 13.549, "c": 9.766}, "sites": [["Ba", "4c", 0, 0.2565, 0.25], ["Ni", "4c", 0, 0.5284, 0.25], ["Sc", "4a", 0, 0, 0], ["S", "4c", 0, 0.9388, 0.25], ["S", "8f", 0, 0.374, 0.5586]]}}, "notes_on_the_results": {"notes": ["Through its 8 S, Ba shares faces with 2 Ba, edges with 4 Ba, 3 Ni and 6 Sc, and corners with 4 Ni and 4 Sc. Through its 4 S, Ni shares edges with 3 Ba and 4 Sc, and corners with 4 Ba and 2 Ni (Ni–S–Ni 116°). Through its 6 S, Sc shares edges with 6 Ba, 4 Ni and 2 Sc, and corners with 4 Ba and 2 Sc (Sc–S–Sc 143°).", "The formation energy is relative to bcc Ba, ferromagnetic fcc Ni, hcp Sc (ferromagnetic in r²SCAN, unlike the real metal; the moments lower that metal by about 40 meV per Sc atom) and orthorhombic S₈.", "The relaxed crystal is itself among the listed phases, one from Alexandria.", "The magnetic order is undecided, since the lowest states are too close to rank with confidence.", "In its magnetic order, a distortion strains the crystal by up to 0.8% and shifts atoms by up to 0.08 Å, which is averaged out in the structure that is given. Before that averaging, Ni has 4 S (1 at 2.26 and 3 at 2.29 Å).", "Its electrons could fill whole bands, but these overlap the next by at least 0.71 eV."]}, "run_times": {"relaxation_and_ground_state": ["The learned potential PET-OMat, first guess at the structure, which DFT may not use (12 atoms): 8 s on 4 vCPUs (Intel Xeon).", "r²SCAN single point, 4 runs (12 atoms): from 14 s (48 k-points, spin-polarised) to 37 s (160 k-points, spin-polarised, light settings) on 4 vCPUs (AMD EPYC), summing to 87 s.", "r²SCAN single point, 13 runs (spin-polarised): from 11 s (12 atoms, 192 k-points, light settings) to 63 s (24 atoms, 225 k-points) on 16 vCPUs (AMD EPYC), summing to 5.7 min.", "r²SCAN relaxation, 4 runs (spin-polarised): from 23 s (12 atoms, 160 k-points, 5 steps) to 2.0 min (24 atoms, 225 k-points, 5 steps) on 16 vCPUs (AMD EPYC), summing to 3.6 min.", "r²SCAN single point with band energies (24 atoms, 225 k-points, bands at 125 k-points, spin-polarised): 1.8 min on 16 vCPUs (AMD EPYC).", "Together these used 3.0 vCPU-hours."]}}